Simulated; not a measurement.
{"formula": "Cs2NbCl4F2", "space_group": "I4/mmm", "property": "refractive index and optical absorption", "method": {"name": "r²SCAN+rVV10 by independent particles, moved to HSE06's gap, without excitons, local fields, phonons or spin–orbit coupling", "program": "dft", "known_error": "We have no test on magnets, and in our tests on 54 other crystals with direct gaps over 1.2 eV, it missed the refractive index measured below the gap by 3% on average."}, "notes": ["In a magnet one shift for all transitions is crude, and those within an ion's own shell, which colour many such crystals, are missing.", "The onsets share the error of HSE06's gap. In our one test on a magnet of a 4d or 5d metal HSE06's gap was about 2 eV wider than the measured one, and in 44 magnetic insulators of 3d metals it missed by 0.7 eV on average.", "The remaining notes are on the crystal's structure and ground state.", "Without a U, the gap in r²SCAN+rVV10 of a compound with moments on an open d shell can be several times too narrow.", "r²SCAN+rVV10 can choose the wrong magnetic order, or give one to a crystal that really has none."], "caution": "Some of these results are doubtful; see the notes after them.", "values": {"refractive_index_at_long_wavelengths": 1.68, "electronic_permittivity": 2.83, "refractive_index_at_589_nm": 1.71, "refractive_index_at_589_nm_by_polarisation": {"across c": 1.74, "along c": 1.66}, "birefringence_at_long_wavelengths": 0.068, "birefringence_at_589_nm": 0.082, "abbe_number": null, "onset_of_direct_absorption_at_1_per_μm_eV": 3.17, "onset_above_band_gap_eV": 0.6, "onset_of_direct_absorption_at_10_per_μm_eV": 3.21, "direct_absorption_at_589_nm_per_μm": 0, "efficiency_of_an_ideal_solar_cell_0.5_μm_thick_by_direct_absorption_percent": 0.9}, "structure": {"cell": {"a": 7.246, "c": 9.728}, "sites": [["Cs", "4d", 0, 0.5, 0.25], ["Nb", "2a", 0, 0, 0], ["Cl", "8h", 0.2401, 0.2401, 0], ["F", "4e", 0, 0, 0.1961]], "relaxed_in": "r²SCAN+rVV10", "starting_structure": "a calculated one from the Alexandria database"}, "ground_state": {"method": "r²SCAN+rVV10", "program": "dft", "energy_above_hull_meV_per_atom": 0, "magnetic_order": "antiferromagnetic"}, "notes_on_the_results": {"notes": ["Every transition is moved up by 1.28 eV, which makes the least direct gap 2.57 eV, as in HSE06. That is also its band gap.", "The transition across r²SCAN+rVV10's least direct gap is forbidden or nearly so: its Kane energy 2|p|²/m is under 0.01 eV. No transition at that point up to 3.0 eV higher has a mean Kane energy of 1 eV.", "Direct absorption that is under 1 per μm, but can still matter in a thick piece, begins at the least direct gap of 2.57 eV.", "Some polarisation reaches 1 per μm at 3.16 eV, but from 3.30 to 5.63 eV none does, and only at 5.73 eV do they all. By axis, it is first reached at 3.16 eV across c and 5.73 eV along c. In between, the strongest absorption falls back to 0.00 per μm, at 3.43 eV.", "Up to 10 eV, the mean ε₂, smoothed by 0.1 eV, has peaks of 0.38 at 3.2 eV, 2.5 at 6.0 eV, 3.5 at 8.3 eV and 3.0 at 8.8 eV.", "The mean index rises by 0.0242 from 656 to 486 nm, for an Abbe number of 29.4, which doesn't count, since the crystal absorbs at or near those wavelengths.", "Sunlight (AM1.5G) offers 5.4 mA/cm² above the band gap of 2.57 eV, of which a film 500 nm thick on a mirror, with no reflection at its front, absorbs 0.4. With only the radiative loss of a perfect absorber with that gap, a film's efficiency would be 0.9%.", "The order of its spins splits polarisations that the given structure makes alike, so the spread of the onsets is unsure, and the birefringence may owe something to that order.", "A weaker band lies below the main absorption, and the onset at 1 per μm may be either's."]}, "run_times": {"this_property": ["HSE06 single point with band energies (18 atoms, 16 k-points, bands at 3 k-points, spin-polarised): 55 s on 16 vCPUs (Intel Xeon).", "r²SCAN+rVV10 single point with independent-particle optics (18 atoms, 72 k-points, 36-point k-mesh for the optics, 174 bands, k·p interpolation between the k-points, spin-polarised): 73 s on 16 vCPUs (Intel Xeon).", "r²SCAN+rVV10 single point with independent-particle optics (18 atoms, 72 k-points, 1 k-point for the optics, 38 empty bands, spin-polarised): 44 s on 16 vCPUs (Intel Xeon).", "Together these used 46 vCPU-minutes."]}}